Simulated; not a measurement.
{"formula": "C2H6SeSCl2", "space_group": "P2_1", "property": "electronic permittivity and Born charges", "method": {"name": "HSE06 perturbation theory, with the ions held, on the structure from r²SCAN+rVV10", "program": "dft", "known_error": "In our tests of HSE06 on 19 crystals without moments, the electronic permittivity was typically 2% from the measured one, and at worst 35% too low, but no tested crystal was molecular or hydrogen-bonded."}, "notes": ["The indices and the reflectance, at normal incidence, hold well below the gap and above the vibrations, and the polarisability is by Clausius and Mossotti's relation. A single permittivity is a mean over directions, and the single index and the reflectance follow from the mean electronic permittivity. The principal indices are listed lowest first, and the birefringence is their spread.", "Tensors have x along a and y in the plane of a and b, and a Born tensor is that of the atom at its site's listed position, with a row for each direction of the field. An element's sites are numbered in the structure's order.", "The structure's stability wasn't tested in HSE06.", "The remaining notes are on the crystal's structure and ground state.", "In a crystal of molecules, the gap in r²SCAN+rVV10 was typically 35 to 45% narrower than by G₀W₀ in our tests."], "values": {"electronic_permittivity": 3.38, "refractive_index": 1.84, "principal_refractive_indices": [1.695, 1.833, 1.975], "birefringence": 0.281, "reflectance_below_the_gap": 0.087, "electronic_polarisability_Å3_per_formula_unit": 17.5, "electronic_permittivity_tensor": [[3.24, 0, -0.49], [0, 3.36, 0], [-0.49, 0, 3.54]], "born_charges_e": [{"site": "C1", "mean": -0.22, "tensor": [[0, -0.39, 0.14], [-0.2, -0.38, 0.1], [0, 0.12, -0.29]]}, {"site": "C2", "mean": -0.24, "tensor": [[-0.45, 0.08, 0.06], [0.24, -0.22, 0.06], [0.18, 0.05, -0.06]]}, {"site": "H1", "mean": 0.13, "tensor": [[0.2, 0.12, 0.03], [-0.02, 0.13, -0.15], [-0.14, -0.11, 0.08]]}, {"site": "H2", "mean": 0.11, "tensor": [[0.06, 0.1, -0.02], [0.02, 0.13, -0.04], [-0.04, -0.11, 0.14]]}, {"site": "H3", "mean": 0.11, "tensor": [[0.11, 0.06, 0.08], [0.05, 0.18, 0.01], [0.01, 0, 0.03]]}, {"site": "H4", "mean": 0.12, "tensor": [[0.17, -0.08, -0.01], [-0.08, 0.09, -0.04], [-0.01, 0.06, 0.1]]}, {"site": "H5", "mean": 0.18, "tensor": [[0, 0.2, 0.01], [-0.02, 0.26, 0.02], [0.06, 0.07, 0.27]]}, {"site": "H6", "mean": 0.17, "tensor": [[0.16, 0.01, -0.02], [0.03, 0.17, -0.07], [0.11, -0.12, 0.16]]}, {"site": "Se", "mean": 1.99, "tensor": [[1.13, -0.52, -1.49], [-0.54, 1.76, -1.48], [-1.37, -0.88, 3.07]]}, {"site": "S", "mean": 0.36, "tensor": [[0.45, 0.12, -0.03], [0.07, 0.18, 0.13], [0, 0, 0.46]]}, {"site": "Cl1", "mean": -1.19, "tensor": [[-0.67, -0.13, 0.63], [-0.25, -0.82, 0.95], [0.62, 0.57, -2.09]]}, {"site": "Cl2", "mean": -1.51, "tensor": [[-1.16, -0.74, 0.62], [-0.61, -1.48, 0.66], [0.56, 0.73, -1.89]]}]}, "structure": {"cell": {"a": 6.348, "b": 6.729, "c": 7.856, "beta": 98.71}, "sites": [["C", "2a", 0.1358, 0, 0.3048], ["C", "2a", 0.1945, 0.7226, 0.8683], ["H", "2a", 0.0743, 0.8355, 0.8805], ["H", "2a", 0.1084, 0.8929, 0.2], ["H", "2a", 0.2039, 0.9293, 0.4251], ["H", "2a", 0.203, 0.6116, 0.9702], ["H", "2a", 0.2373, 0.1225, 0.2757], ["H", "2a", 0.3485, 0.7919, 0.8643], ["Se", "2a", 0.3326, 0.3467, 0.6511], ["S", "2a", 0.1122, 0.6097, 0.6631], ["Cl", "2a", 0.2687, 0.226, 0.9187], ["Cl", "2a", 0.3868, 0.4828, 0.3614]], "relaxed_in": "r²SCAN+rVV10", "starting_structure": "a measured one from the Crystallography Open Database"}, "ground_state": {"method": "r²SCAN+rVV10", "program": "dft", "energy_above_hull_meV_per_atom": 43, "magnetic_order": "none"}, "run_times": {"this_property": ["HSE06 single point (24 atoms, 12 k-points): 18 s on 16 vCPUs (Intel Xeon).", "HSE06 DFPT permittivity and Born charges with their ground state (24 atoms, 12 k-points, further k-points of its own for the field's response): 1.8 min on 16 vCPUs (Intel Xeon).", "Together these used 33 vCPU-minutes."]}}